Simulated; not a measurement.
{"formula": "SrSnOTe", "space_group": "Pnma", "property": "Bader charges", "method": {"name": "r²SCAN+rVV10, with Bader's analysis of the density", "program": "our DFT code", "known_error": "In our tests on over 100 crystals, our DFT code's and VASP's mean charges of an element differed by 0.01 e in the median, and by about 0.3 e at most, in perchlorates, where our DFT code's match a calculation with all the electrons."}, "notes": ["A Bader charge is not an oxidation state: in a salt it's usually smaller, and in an alloy it also counts how the atoms share the space.", "Our own script averages the atoms' charges, and gives any maximum of the density on a bond between two like atoms of a non-metal or metalloid to those atoms.", "The values leave out spin–orbit coupling.", "The remaining notes are on the crystal's structure and ground state.", "The gap in r²SCAN+rVV10 is typically 20 to 30% too narrow, by our tests."], "caution": "The crystal's structure or ground state is in some doubt; see the notes after the results.", "values": {"mean_charges_e": {"Sr": 1.55, "Sn": 0.85, "O": -1.4, "Te": -1.01}, "mean_basin_volumes_Å3": {"Sr": 18.7, "Sn": 26.0, "O": 16.0, "Te": 42.6}}, "structure": {"cell": {"a": 8.511, "b": 4.299, "c": 11.291}, "sites": [["Sr", "4c", 0.1631, 0.25, 0.0574], ["Sn", "4c", 0.0646, 0.25, 0.7301], ["O", "4c", 0.4727, 0.25, 0.6046], ["Te", "4c", 0.1603, 0.25, 0.3573]], "relaxed_in": "r²SCAN+rVV10", "starting_structure": "a calculated one from the Open Quantum Materials Database"}, "ground_state": {"method": "r²SCAN+rVV10", "program": "our DFT code", "energy_above_hull_meV_per_atom": 57, "magnetic_order": "none"}, "notes_on_the_results": {"notes": ["The remaining notes are on the crystal's structure and ground state.", "The crystal's relaxation moved far from the starting structure."]}, "run_times": {"this_property": ["Our DFT code, r²SCAN+rVV10 single point with Bader charges (16 atoms, 108 k-points): 14 s on 16 vCPUs (AMD EPYC)."]}}